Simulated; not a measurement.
{"formula": "Ni3S2", "space_group": "R32", "property": "sound speeds, the Debye temperature, and rough estimates of the thermal conductivity", "method": {"name": "Christoffel's equation for sound, starting from the crystal as relaxed in LAK", "program": "VASP 6.6.1", "run_in": "LAK", "by_quantity": ["Debye temperature, longitudinal speed of sound, transverse speed of sound: LAK, from the elastic constants"], "in_general": "The elastic constants, from strained cells in the ground state's own method, give the speeds and the Debye temperature. Cahill's model gives the conductivity of a glass, and Slack's formula a rough one for the crystal, with no scattering calculated and the anharmonicity guessed from Poisson's ratio. In our test on 51 measured crystals, with r²SCAN's elastic constants, Slack's was typically off by a factor of 2.6, either way. The ground state's own program gives the stresses. Our own scripts fit the elastic constants to them, and apply the published formulas."}, "structure": {"cell": {"a": 5.788, "c": 7.223}, "sites": [["Ni", "9d", 0.7449, 0, 0], ["S", "6c", 0, 0, 0.2412]], "relaxed_in": "LAK", "starting_structure": "a measured one from the Crystallography Open Database"}, "values": {"longitudinal_sound_speed_of_a_polycrystal_in_km/s": 5.76, "shear_sound_speed_of_a_polycrystal_in_km/s": 3.13, "Debye_mean_of_the_sound_speeds_in_km/s": 3.48, "highest_sound_speed_in_any_direction_in_km/s": 5.91, "lowest_sound_speed_in_any_direction_in_km/s": 2.88, "acoustic_impedance_of_a_polycrystal_in_MRayl": 32.9, "Debye_temperature_from_the_elastic_constants_in_K": 430, "least_lattice_thermal_conductivity_at_300_K_by_Cahill's_model_in_W/(m_K)": 1.0, "lattice_thermal_conductivity_at_300_K_by_Slack's_formula_in_W/(m_K)": null}, "notes_on_the_results": {"notes": ["Sound, from the elastic constants by VASP's LAK: in a polycrystal 5.76 km/s lengthwise and 3.13 in shear, from a bulk modulus of 115 GPa, a shear modulus of 55.8 GPa and a density of 5.71 g/cm³. Its acoustic impedance is 32.9 MRayl.", "The three waves' speeds in km/s are 5.85, 3.18 and 2.88 along a; 5.91, 3.11 and 3.11 along c. Over all directions they range from 2.88 to 5.91.", "Debye temperature: 430 K, from a mean speed of 3.48 km/s, which is over the single crystal's directions and weights the slowest waves most.", "Cahill's model gives 1.00 W/(m K) at 300 K for the conductivity that its lattice would have as a glass, which is roughly the least that it could have.", "In LAK it is a metal, whose electrons carry and scatter heat, so Slack's estimate is left out."]}, "run_times": {"this_calculation": ["The learned potential PET-OMat, finite-difference Hessian to precondition DFT's relaxation, 4 runs (5 atoms): 7 s each on 4 vCPUs (Intel Xeon), summing to 28 s.", "VASP, LAK relaxation in a fixed cell for the elastic constants, 4 runs (5 atoms, 17×17×17 k-mesh): from 28 min (5 steps) to 47 min (7 steps) on 32 vCPUs (AMD EPYC), summing to 2.5 h.", "Together these used 81 vCPU-hours."]}}